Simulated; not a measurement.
{"formula": "RbAgCeCl6", "space_group": "P-31c", "property": "spin–orbit splittings at the band edges", "method": {"name": "r²SCAN with spin–orbit coupling", "program": "dft", "known_error": "In our tests on 11 semiconductors with no atom heavier than tellurium, r²SCAN's split-off energies were typically 5% under the measured ones (in Carrier and Wei, arXiv:cond-mat/0403409), while its gaps are usually too narrow, and its spin splittings have had only one test against measurement (Sakano et al., arXiv:1205.3005)."}, "notes": ["The bands, and so the gap, were made self-consistent with spin–orbit coupling, with no atom moved.", "The crystal has an inversion, which with time reversal keeps every level twofold, so no band's spins are split.", "Coordinates of k are in the reciprocal axes of the conventional cell.", "The remaining notes are on the crystal's structure and ground state.", "r²SCAN+rVV10 puts Cu's and Ag's filled d levels too high, so such a compound's gap is typically 1 to 2 eV too narrow, and can close."], "values": {"r²SCAN_gap_without_the_coupling_eV": 0.78, "r²SCAN_gap_with_the_coupling_eV": 0.67, "valence_top_at": "near k = (0.67, −0.33, 0.33)", "conduction_bottom_at": "near k = (0.67, −0.33, 0.33)", "valence_spin_splitting_meV": 0, "valence_spin_splitting_coefficient_α_eV_Å": 0, "conduction_spin_splitting_meV": 0, "conduction_spin_splitting_coefficient_α_eV_Å": 0}, "structure": {"cell": {"a": 6.794, "c": 14.676}, "sites": [["Rb", "2b", 0, 0, 0], ["Ag", "2c", "1/3", "2/3", 0.25], ["Ce", "2d", "2/3", "1/3", 0.25], ["Cl", "12i", 0.0091, 0.3637, 0.6442]], "relaxed_in": "r²SCAN+rVV10", "starting_structure": "a calculated one from the Alexandria database"}, "ground_state": {"method": "r²SCAN+rVV10", "program": "dft", "energy_above_hull_meV_per_atom": 46, "magnetic_order": "none"}, "notes_on_the_results": {"notes": ["Without the coupling, neither edge is a threefold level that lies clear of the other bands, so no split-off energy is given."]}, "run_times": {"this_property": ["r²SCAN single point, 2 runs (18 atoms): 13 s (32 k-points) and 17 s (75 k-points) on 4 vCPUs (AMD EPYC).", "r²SCAN single point with band energies, 2 runs (18 atoms, 48 k-points): 9 s (bands at 16 k-points) and 12 s (bands at 36 k-points) on 16 vCPUs (AMD EPYC).", "r²SCAN+SOC single point with band energies (18 atoms, 32 k-points, with a search for the band edges over many further k-points): 15 s on 16 vCPUs (AMD EPYC).", "Together these used 12 vCPU-minutes."]}}